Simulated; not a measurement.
{"formula": "NiGaV3Se8", "space_group": "R3m", "property": "phonon spectrum", "method": {"name": "harmonic phonons by finite displacements in r²SCAN", "program": "The DFT code for the forces and phonopy 4.13 for the interpolation, with our own scripts for the force constants and sums", "known_error": "In our tests on crystals that r²SCAN makes magnetic metals, the highest optical frequency at Γ, without any longitudinal shift, was typically 4% from the measured one and at worst 19% (12 crystals), but it gave a stable ferromagnet (hcp Co) a large imaginary mode in two programs."}, "notes": ["The force constants are from frozen waves at 4 distinct wavevectors, on a superlattice that is at least 14 Å across.", "The electrons are smeared by 0.15 eV, which weakens any anomaly that comes from the Fermi surface.", "The sums over the modes are given whether or not the crystal survives to each temperature, and leave out anharmonicity, thermal expansion, the electrons' part and the spins' part.", "The k-points can move a metal's low modes far: in our tests a denser mesh raised one by half in one metal, and made a large imaginary one real in another.", "An instability that the Fermi surface causes between the calculated wavevectors could be missed, as could a weak one to a uniform strain.", "The Debye temperature is that of a Debye spectrum with the same mean frequency, and can lie far from the usual one, which rests on the sound waves.", "The dispersion's lines are in the reciprocal axes of the conventional cell, and run from Γ up to the wave that doubles the primitive cell. A point with * is interpolated, which is least sure for the lowest branches, and can make a real mode imaginary.", "Wavevectors q are in the reciprocal axes of the conventional cell.", "The remaining notes are on the crystal's structure and ground state.", "r²SCAN's large moments can open a gap in a chalcogenide or pnictide of Fe, Co or Ni that is really a metal, as FeSe is, though a real gap may also be over twice as wide.", "r²SCAN can choose the wrong magnetic order, or give one to a crystal that really has none."], "caution": "Some of these results are doubtful; see the notes after them.", "structure": {"cell": {"a": 7.232, "c": 17.883}, "sites": [["Ni", "3a", 0, 0, 0], ["Ga", "3a", 0, 0, 0.3799], ["V", "9b", 0.1434, 0.8566, 0.8439], ["Se", "3a", 0, 0, 0.2439], ["Se", "3a", 0, 0, 0.7518], ["Se", "9b", 0.1521, 0.8479, 0.0923], ["Se", "9b", 0.1671, 0.8329, 0.5908]], "relaxed_in": "r²SCAN", "starting_structure": "a calculated one, made by putting other elements into a structure from the Materials Project or the Crystallography Open Database and relaxing it with the learned potential PET-OMat"}, "values": {"has_imaginary_modes": false, "highest_frequency_cm-1": 336, "optical_frequencies_at_gamma_cm-1": [82, 82, 83, 91, 91, 98, 100, 100, 122, 125, 125, 138, 144, 144, 152, 152, 158, 171, 171, 193, 193, 198, 207, 208, 208, 210, 229, 236, 236, 239, 245, 245, 291, 292, 292, 336], "frequencies_at_zone_boundary_cm-1": {"q = (0, 0, 3/2)": [43, 43, 69, 69, 90, 92, 96, 96, 103, 107, 107, 120, 129, 129, 144, 146, 153, 153, 155, 155, 165, 165, 190, 190, 196, 198, 203, 203, 208, 215, 236, 236, 244, 244, 254, 282, 283, 283, 336], "q = (1/2, 0, 1/2)": [50, 52, 69, 78, 81, 86, 87, 88, 109, 114, 120, 125, 127, 128, 134, 140, 145, 152, 157, 158, 161, 165, 186, 189, 192, 202, 205, 205, 213, 219, 237, 237, 243, 247, 256, 282, 289, 298, 328], "q = (0, 1/2, 1)": [64, 65, 67, 70, 89, 89, 93, 96, 107, 109, 117, 123, 127, 127, 135, 137, 150, 150, 155, 158, 164, 171, 182, 192, 197, 200, 200, 206, 209, 212, 236, 237, 244, 246, 260, 282, 286, 295, 328]}, "dispersion_cm-1": {"(ζ, 0, 0)": {"ζ = 0": [0, 0, 0, 82, 82, 83, 91, 91, 98, 100, 100, 122, 125, 125, 138, 144, 144, 152, 152, 158, 171, 171, 193, 193, 198, 207, 208, 208, 210, 229, 236, 236, 239, 245, 245, 291, 292, 292, 336], "ζ = 3/4*": [46, 58, 71, 74, 82, 89, 89, 95, 98, 108, 112, 122, 126, 132, 140, 145, 149, 150, 157, 160, 162, 165, 188, 189, 195, 202, 204, 205, 210, 214, 236, 238, 243, 244, 255, 283, 286, 292, 332], "ζ = 3/2": [64, 65, 67, 70, 89, 89, 93, 96, 107, 109, 117, 123, 127, 127, 135, 137, 150, 150, 155, 158, 164, 171, 182, 192, 197, 200, 200, 206, 209, 212, 236, 237, 244, 246, 260, 282, 286, 295, 328]}, "(ζ, ζ, 0)": {"ζ = 0": [0, 0, 0, 82, 82, 83, 91, 91, 98, 100, 100, 122, 125, 125, 138, 144, 144, 152, 152, 158, 171, 171, 193, 193, 198, 207, 208, 208, 210, 229, 236, 236, 239, 245, 245, 291, 292, 292, 336], "ζ = 1/3*": [58, 66, 74, 79, 86, 87, 90, 93, 96, 111, 116, 126, 130, 133, 133, 140, 145, 151, 156, 159, 162, 166, 183, 191, 193, 199, 203, 205, 212, 214, 235, 240, 243, 247, 258, 283, 288, 296, 326], "ζ = 1/2": [64, 65, 67, 70, 89, 89, 93, 96, 107, 109, 117, 123, 127, 127, 135, 137, 150, 150, 155, 158, 164, 171, 182, 192, 197, 200, 200, 206, 209, 212, 236, 237, 244, 246, 260, 282, 286, 295, 328]}, "(0, 0, ζ)": {"ζ = 0": [0, 0, 0, 82, 82, 83, 91, 91, 98, 100, 100, 122, 125, 125, 138, 144, 144, 152, 152, 158, 171, 171, 193, 193, 198, 207, 208, 208, 210, 229, 236, 236, 239, 245, 245, 291, 292, 292, 336], "ζ = 3/4*": [28, 28, 57, 76, 76, 93, 94, 94, 95, 104, 104, 124, 127, 127, 141, 146, 146, 152, 155, 155, 168, 168, 191, 191, 196, 206, 206, 207, 208, 217, 236, 236, 245, 245, 249, 287, 288, 288, 336], "ζ = 3/2": [43, 43, 69, 69, 90, 92, 96, 96, 103, 107, 107, 120, 129, 129, 144, 146, 153, 153, 155, 155, 165, 165, 190, 190, 196, 198, 203, 203, 208, 215, 236, 236, 244, 244, 254, 282, 283, 283, 336]}}, "density_of_states": {"bin_width_cm-1": 20, "percent_of_modes": [0, 1, 3, 6, 11, 7, 11, 12, 5, 8, 12, 5, 8, 0, 8, 0, 3]}, "mean_frequency_cm-1": 168, "mean_frequency_by_element_cm-1": {"Ni": 165, "Ga": 174, "V": 210, "Se": 152}, "debye_temperature_of_the_mean_frequency_K": 322, "widest_gap_cm-1": 27, "branch_groups": [{"branches": 22, "range_cm-1": [0, 171], "kinetic_energy_percent": {"Se": 77, "V": 12}}, {"branches": 13, "range_cm-1": [182, 260], "kinetic_energy_percent": {"Se": 46, "V": 27, "Ni": 16, "Ga": 11}}, {"branches": 3, "range_cm-1": [281, 299], "kinetic_energy_percent": {"V": 72, "Se": 27}}, {"branches": 1, "range_cm-1": [326, 336], "kinetic_energy_percent": {"V": 69, "Se": 31}}], "zero_point_energy_meV_per_atom": 31.2, "vibrational_free_energy_meV_per_atom": {"50 K": 31, "100 K": 27, "200 K": 8, "298 K": -22, "600 K": -156, "1000 K": -394}, "vibrational_entropy_J_per_K_mol_atoms": {"50 K": 3.4, "100 K": 11.3, "200 K": 24.5, "298 K": 33.6, "600 K": 50.4, "1000 K": 63.1}, "isochoric_heat_capacity_J_per_K_mol_atoms": {"50 K": 7.1, "100 K": 15.7, "200 K": 21.8, "298 K": 23.4, "600 K": 24.6, "1000 K": 24.8}, "isochoric_specific_heat_at_298_K_J_per_g_K": 0.334, "mean_on_site_force_constant_N_per_m": {"Ni": 104, "Ga": 145, "V": 152, "Se": 125}, "rms_displacement_along_one_axis_at_298_K_Å": {"Ni": 0.097, "Ga": 0.087, "V": 0.092, "Se": 0.091}, "rms_displacement_along_one_axis_at_0_K_Å": {"Ni": 0.046, "Ga": 0.042, "V": 0.045, "Se": 0.042}, "rms_displacement_by_axis_at_298_K_Å": {"Ni": {"c": 0.1, "perpendicular to c": 0.096}, "Ga": {"c": 0.09, "perpendicular to c": 0.085}, "V": {"c": 0.103, "perpendicular to c": 0.086}, "Se": {"c": 0.09, "perpendicular to c": 0.091}}}, "ground_state": {"method": "r²SCAN", "program": "dft", "energy_above_hull_meV_per_atom": 5, "magnetic_order": "antiferromagnetic", "kind_of_order_is_decided_in_this_method": false}, "notes_on_the_results": {"notes": ["The zone's boundary is listed only where a wave doubles the cell. The softest mode there has 68% of its kinetic energy on Se and 27% on V, and moves the atoms mostly perpendicular to c. V moves furthest.", "It's calculated as a metal, without LO–TO splitting, so if the real crystal has a gap, the top of each band of modes may be too low.", "The forces are those of its calculated antiferromagnetic order at 0 K.", "The remaining notes are on the crystal's structure and ground state.", "The magnetic order is undecided, since the lowest states are too close to rank with confidence.", "The Ni ions lie on a symmetry axis and, by a rough count from the net moment, may have their d level partly filled, and no run started from a Jahn–Teller distortion that alternates from ion to ion. So r²SCAN could have missed a gap that needs such a distortion, or an order of the orbitals or charges."]}, "run_times": {"this_property": ["r²SCAN single point, 77 runs (spin-polarised): from 51 s (26 atoms, 108 k-points) to 6.4 min (52 atoms, 54 k-points) on 16 vCPUs (AMD EPYC), summing to 4.6 h.", "phonopy, phonon spectrum and thermal properties from given force constants (13 atoms): 2 s on 4 vCPUs (AMD EPYC).", "phonopy, phonon density of states from given force constants (13 atoms): 2 s on 4 vCPUs (AMD EPYC).", "phonopy, phonon dispersion from given force constants (13 atoms): 1 s on 4 vCPUs (AMD EPYC).", "Together these used 74 vCPU-hours."]}}